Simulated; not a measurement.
{"material": "amorphous Y₀.₈Si₀.₂O₁.₁₆N₀.₂₉ on 4H-SiC", "family": "amorphous insulators on GaN and silicon carbide", "design": {"channel": "4H-SiC", "host": "Y", "guest": "Si", "share": 0.2, "nitrogen": 0.2}, "what": "one periodic stack of amorphous Y₀.₈Si₀.₂O₁.₁₆N₀.₂₉ and 4H-SiC(0001), with two interfaces", "formula": "Y32C120H24N14O55Si128", "method": "Quenched from the melt with the learned potential PET-MAD, and partly relaxed in r²SCAN with the channel's inner planes held. The barriers use this stack's line-up, HSE06 edges for the channel, and dielectric-dependent PBE0 edges for the vibrating glass. The channel is two mirrored halves, whose backs are capped with hydrogen and face each other across a gap.", "check_against_measurements": {"summary": "Barriers for holes were compared with 18 photoemission values from three groups, mostly of simple oxides on GaN. A change of insulator within one group's values was 0.63 eV off, against 1.03 eV for predicting no change, but among the metal oxides alone it was hardly better than predicting no change. Barriers for electrons failed the same check (1.6 eV off, no better than no change), and oxynitrides, the interface's own dipole and the other properties are unchecked.", "properties": {"barrier for holes": {"bar": "missed, with an error in a change of 0.63 eV, where 0.5 was allowed and predicting no change gives 1.03", "least_change_taken_as_resolved": "0.65 eV"}}, "failed": {"barrier for electrons": "an error in a change of 1.63 eV, against a bar of 0.50 and 1.60 for predicting no change"}}, "known_limit": "Against 12 measured cases on GaN and SiC, ten of this method's conduction edges were within about 0.8 eV, as often high as low. MgO's was about 3 eV too low, and that of an oxide of Al and Ti 1.5 eV too high. So a change in the barrier for electrons between insulators was no better than predicting none.", "caveats": ["By our own rule, a cell is partly crystallised if its cations' strongest Bragg peak is over half a perfect crystal's. Glassy ones have 0.15 to 0.4 of it, and some lie between.", "The hybrid's gaps of these glasses can miss those of real films by about 2 eV either way. Silica's is 9.9 eV against a measured 8.9 (Afanas'ev and Stesmans, 2000), and MgO's barriers on GaN are 2.3 eV for holes and 0.1 for electrons, against a measured 1.2 and 2.8 (Supardan and colleagues, 2019)."], "quench_ps": 13.8, "partly_crystallised": false, "strongest_bragg_peak_of_the_cations": 0.217, "barriers_ev": {"electrons": 0.839, "holes": 0.589}, "r2scan_gap_at_one_k_point_ev": 0.983, "largest_force_left_ev_angstrom": 0.057, "structure_from_learned_potential": {"lattice_angstrom": [[9.228, 5.328, 0.0], [-9.228, 5.328, 0.0], [0.0, 0.0, 45.082]], "sites_fractional": [["Si", 0.9978, 0.5017, 0.6057], ["Si", 0.1623, 0.8362, 0.6074], ["Si", 0.9983, 0.9982, 0.6079], ["Si", 0.1637, 0.3403, 0.6085], ["Si", 0.339, 0.672, 0.606], ["Si", 0.3288, 0.1665, 0.6085], ["Si", 0.4958, 0.4972, 0.6121], ["Si", 0.6595, 0.8335, 0.6091], ["Si", 0.4939, 0.9994, 0.6076], ["Si", 0.6622, 0.3331, 0.6048], ["Si", 0.8336, 0.669, 0.6102], ["Si", 0.8313, 0.1729, 0.6087], ["C", 0.1677, 0.67, 0.594], ["C", 0.3292, 0.0017, 0.5934], ["C", 0.1628, 0.1695, 0.5949], ["C", 0.3333, 0.5015, 0.5942], ["C", 0.5012, 0.8373, 0.5924], ["C", 0.4951, 0.3332, 0.5942], ["C", 0.6641, 0.6672, 0.5964], ["C", 0.8304, 0.0012, 0.5959], ["C", 0.6634, 0.1662, 0.5936], ["C", 0.8304, 0.5028, 0.5936], ["C", 0.996, 0.8329, 0.5931], ["C", 0.9972, 0.3349, 0.5931], ["Si", 0.1672, 0.6675, 0.5519], ["Si", 0.3325, 0.0004, 0.552], ["Si", 0.166, 0.1672, 0.5526], ["Si", 0.3338, 0.5, 0.5525], ["Si", 0.5007, 0.8339, 0.5515], ["Si", 0.499, 0.3334, 0.5523], ["Si", 0.666, 0.6667, 0.5534], ["Si", 0.8325, 0.9998, 0.5528], ["Si", 0.6661, 0.1665, 0.5518], ["Si", 0.8323, 0.5006, 0.5517], ["Si", 0.9989, 0.8331, 0.5519], ["Si", 0.9997, 0.3332, 0.5518], ["C", 0.1667, 0.5, 0.5382], ["C", 0.3333, 0.8333, 0.5382], ["C", 0.1667, 1.0, 0.5382], ["C", 0.3333, 0.3333, 0.5382], ["C", 0.5, 0.6667, 0.5382], ["C", 0.5, 0.1667, 0.5382], ["C", 0.6667, 0.5, 0.5382], ["C", 0.8333, 0.8333, 0.5382], ["C", 0.6667, 1.0, 0.5382], ["C", 0.8333, 0.3333, 0.5382], ["C", 0.0, 0.6667, 0.5382], ["C", 0.0, 0.1667, 0.5382], ["Si", 0.1667, 0.5, 0.4962], ["Si", 0.3333, 0.8333, 0.4962], ["Si", 0.1667, 1.0, 0.4962], ["Si", 0.3333, 0.3333, 0.4962], ["Si", 0.5, 0.6667, 0.4962], ["Si", 0.5, 0.1667, 0.4962], ["Si", 0.6667, 0.5, 0.4962], ["Si", 0.8333, 0.8333, 0.4962], ["Si", 0.6667, 1.0, 0.4962], ["Si", 0.8333, 0.3333, 0.4962], ["Si", 0.0, 0.6667, 0.4962], ["Si", 0.0, 0.1667, 0.4962], ["C", 0.1667, 0.6667, 0.4822], ["C", 0.3333, 0.0, 0.4822], ["C", 0.1667, 0.1667, 0.4822], ["C", 0.3333, 0.5, 0.4822], ["C", 0.5, 0.8333, 0.4822], ["C", 0.5, 0.3333, 0.4822], ["C", 0.6667, 0.6667, 0.4822], ["C", 0.8333, 0.0, 0.4822], ["C", 0.6667, 0.1667, 0.4822], ["C", 0.8333, 0.5, 0.4822], ["C", 0.0, 0.8333, 0.4822], ["C", 0.0, 0.3333, 0.4822], ["Si", 0.1667, 0.6667, 0.4403], ["Si", 0.3333, 0.0, 0.4403], ["Si", 0.1667, 0.1667, 0.4403], ["Si", 0.3333, 0.5, 0.4403], ["Si", 0.5, 0.8333, 0.4403], ["Si", 0.5, 0.3333, 0.4403], ["Si", 0.6667, 0.6667, 0.4403], ["Si", 0.8333, 0.0, 0.4403], ["Si", 0.6667, 0.1667, 0.4403], ["Si", 0.8333, 0.5, 0.4403], ["Si", 0.0, 0.8333, 0.4403], ["Si", 0.0, 0.3333, 0.4403], ["C", 1.0, 0.5, 0.4265], ["C", 0.1667, 0.8333, 0.4265], ["C", 0.0, 0.0, 0.4265], ["C", 0.1667, 0.3333, 0.4265], ["C", 0.3333, 0.6667, 0.4265], ["C", 0.3333, 0.1667, 0.4265], ["C", 0.5, 0.5, 0.4265], ["C", 0.6667, 0.8333, 0.4265], ["C", 0.5, 1.0, 0.4265], ["C", 0.6667, 0.3333, 0.4265], ["C", 0.8333, 0.6667, 0.4265], ["C", 0.8333, 0.1667, 0.4265], ["Si", 1.0, 0.5, 0.3845], ["Si", 0.1667, 0.8333, 0.3845], ["Si", 0.0, 0.0, 0.3845], ["Si", 0.1667, 0.3333, 0.3845], ["Si", 0.3333, 0.6667, 0.3845], ["Si", 0.3333, 0.1667, 0.3845], ["Si", 0.5, 0.5, 0.3845], ["Si", 0.6667, 0.8333, 0.3845], ["Si", 0.5, 1.0, 0.3845], ["Si", 0.6667, 0.3333, 0.3845], ["Si", 0.8333, 0.6667, 0.3845], ["Si", 0.8333, 0.1667, 0.3845], ["C", 0.1667, 0.6667, 0.3705], ["C", 0.3333, 0.0, 0.3705], ["C", 0.1667, 0.1667, 0.3705], ["C", 0.3333, 0.5, 0.3705], ["C", 0.5, 0.8333, 0.3705], ["C", 0.5, 0.3333, 0.3705], ["C", 0.6667, 0.6667, 0.3705], ["C", 0.8333, 0.0, 0.3705], ["C", 0.6667, 0.1667, 0.3705], ["C", 0.8333, 0.5, 0.3705], ["C", 0.0, 0.8333, 0.3705], ["C", 0.0, 0.3333, 0.3705], ["H", 0.1667, 0.6667, 0.3467], ["H", 0.3333, 0.0, 0.3467], ["H", 0.1667, 0.1667, 0.3467], ["H", 0.3333, 0.5, 0.3467], ["H", 0.5, 0.8333, 0.3467], ["H", 0.5, 0.3333, 0.3467], ["H", 0.6667, 0.6667, 0.3467], ["H", 0.8333, 0.0, 0.3467], ["H", 0.6667, 0.1667, 0.3467], ["H", 0.8333, 0.5, 0.3467], ["H", 0.0, 0.8333, 0.3467], ["H", 0.0, 0.3333, 0.3467], ["Si", 0.999, 0.5016, 0.0002], ["Si", 0.1716, 0.8408, 0.9967], ["Si", 0.0012, 0.0037, 0.9986], ["Si", 0.1692, 0.3376, 0.0007], ["Si", 0.3332, 0.673, 0.9977], ["Si", 0.3367, 0.1718, 0.001], ["Si", 0.5028, 0.5033, 0.9984], ["Si", 0.6673, 0.8375, 0.9985], ["Si", 0.5052, 0.0046, 0.0042], ["Si", 0.6642, 0.3348, 0.0022], ["Si", 0.8373, 0.6649, 0.9994], ["Si", 0.8338, 0.172, 0.9985], ["C", 0.1671, 0.6714, 0.0126], ["C", 0.3348, 0.0037, 0.014], ["C", 0.1671, 0.1682, 0.0134], ["C", 0.3363, 0.5068, 0.0126], ["C", 0.501, 0.8332, 0.0143], ["C", 0.4989, 0.3378, 0.0154], ["C", 0.67, 0.6707, 0.0122], ["C", 0.8343, 0.0043, 0.0124], ["C", 0.6713, 0.171, 0.0151], ["C", 0.8338, 0.5007, 0.0149], ["C", 0.0034, 0.8372, 0.0121], ["C", 0.0005, 0.335, 0.0136], ["Si", 0.167, 0.6679, 0.0551], ["Si", 0.3327, 0.0002, 0.056], ["Si", 0.1665, 0.1666, 0.0558], ["Si", 0.3342, 0.5019, 0.0552], ["Si", 0.5, 0.832, 0.056], ["Si", 0.4995, 0.3344, 0.0564], ["Si", 0.6671, 0.6673, 0.0551], ["Si", 0.8334, 0.0007, 0.0552], ["Si", 0.6682, 0.1676, 0.0566], ["Si", 0.8336, 0.5006, 0.0562], ["Si", 0.0011, 0.834, 0.055], ["Si", 0.9997, 0.3334, 0.0557], ["C", 0.1667, 0.5, 0.0697], ["C", 0.3333, 0.8333, 0.0697], ["C", 0.1667, 1.0, 0.0697], ["C", 0.3333, 0.3333, 0.0697], ["C", 0.5, 0.6667, 0.0697], ["C", 0.5, 0.1667, 0.0697], ["C", 0.6667, 0.5, 0.0697], ["C", 0.8333, 0.8333, 0.0697], ["C", 0.6667, 1.0, 0.0697], ["C", 0.8333, 0.3333, 0.0697], ["C", 0.0, 0.6667, 0.0697], ["C", 0.0, 0.1667, 0.0697], ["Si", 0.1667, 0.5, 0.1117], ["Si", 0.3333, 0.8333, 0.1117], ["Si", 0.1667, 1.0, 0.1117], ["Si", 0.3333, 0.3333, 0.1117], ["Si", 0.5, 0.6667, 0.1117], ["Si", 0.5, 0.1667, 0.1117], ["Si", 0.6667, 0.5, 0.1117], ["Si", 0.8333, 0.8333, 0.1117], ["Si", 0.6667, 1.0, 0.1117], ["Si", 0.8333, 0.3333, 0.1117], ["Si", 0.0, 0.6667, 0.1117], ["Si", 0.0, 0.1667, 0.1117], ["C", 0.1667, 0.6667, 0.1257], ["C", 0.3333, 0.0, 0.1257], ["C", 0.1667, 0.1667, 0.1257], ["C", 0.3333, 0.5, 0.1257], ["C", 0.5, 0.8333, 0.1257], ["C", 0.5, 0.3333, 0.1257], ["C", 0.6667, 0.6667, 0.1257], ["C", 0.8333, 0.0, 0.1257], ["C", 0.6667, 0.1667, 0.1257], ["C", 0.8333, 0.5, 0.1257], ["C", 0.0, 0.8333, 0.1257], ["C", 0.0, 0.3333, 0.1257], ["Si", 0.1667, 0.6667, 0.1676], ["Si", 0.3333, 0.0, 0.1676], ["Si", 0.1667, 0.1667, 0.1676], ["Si", 0.3333, 0.5, 0.1676], ["Si", 0.5, 0.8333, 0.1676], ["Si", 0.5, 0.3333, 0.1676], ["Si", 0.6667, 0.6667, 0.1676], ["Si", 0.8333, 0.0, 0.1676], ["Si", 0.6667, 0.1667, 0.1676], ["Si", 0.8333, 0.5, 0.1676], ["Si", 0.0, 0.8333, 0.1676], ["Si", 0.0, 0.3333, 0.1676], ["C", 1.0, 0.5, 0.1814], ["C", 0.1667, 0.8333, 0.1814], ["C", 0.0, 0.0, 0.1814], ["C", 0.1667, 0.3333, 0.1814], ["C", 0.3333, 0.6667, 0.1814], ["C", 0.3333, 0.1667, 0.1814], ["C", 0.5, 0.5, 0.1814], ["C", 0.6667, 0.8333, 0.1814], ["C", 0.5, 1.0, 0.1814], ["C", 0.6667, 0.3333, 0.1814], ["C", 0.8333, 0.6667, 0.1814], ["C", 0.8333, 0.1667, 0.1814], ["Si", 1.0, 0.5, 0.2234], ["Si", 0.1667, 0.8333, 0.2234], ["Si", 0.0, 0.0, 0.2234], ["Si", 0.1667, 0.3333, 0.2234], ["Si", 0.3333, 0.6667, 0.2234], ["Si", 0.3333, 0.1667, 0.2234], ["Si", 0.5, 0.5, 0.2234], ["Si", 0.6667, 0.8333, 0.2234], ["Si", 0.5, 1.0, 0.2234], ["Si", 0.6667, 0.3333, 0.2234], ["Si", 0.8333, 0.6667, 0.2234], ["Si", 0.8333, 0.1667, 0.2234], ["C", 0.1667, 0.6667, 0.2374], ["C", 0.3333, 0.0, 0.2374], ["C", 0.1667, 0.1667, 0.2374], ["C", 0.3333, 0.5, 0.2374], ["C", 0.5, 0.8333, 0.2374], ["C", 0.5, 0.3333, 0.2374], ["C", 0.6667, 0.6667, 0.2374], ["C", 0.8333, 0.0, 0.2374], ["C", 0.6667, 0.1667, 0.2374], ["C", 0.8333, 0.5, 0.2374], ["C", 0.0, 0.8333, 0.2374], ["C", 0.0, 0.3333, 0.2374], ["H", 0.1667, 0.6667, 0.2611], ["H", 0.3333, 0.0, 0.2611], ["H", 0.1667, 0.1667, 0.2611], ["H", 0.3333, 0.5, 0.2611], ["H", 0.5, 0.8333, 0.2611], ["H", 0.5, 0.3333, 0.2611], ["H", 0.6667, 0.6667, 0.2611], ["H", 0.8333, 0.0, 0.2611], ["H", 0.6667, 0.1667, 0.2611], ["H", 0.8333, 0.5, 0.2611], ["H", 0.0, 0.8333, 0.2611], ["H", 0.0, 0.3333, 0.2611], ["O", 0.5582, 0.0996, 0.7423], ["N", 0.7821, 0.2538, 0.8294], ["Si", 0.2659, 0.0303, 0.8324], ["Y", 0.3268, 0.0032, 0.6755], ["O", 0.4344, 0.3248, 0.7719], ["Y", 0.5821, 0.1878, 0.8569], ["O", 0.1713, 0.3377, 0.9647], ["Y", 0.5699, 0.3151, 0.733], ["O", 0.0487, 0.5519, 0.8402], ["O", 0.5453, 0.3678, 0.8503], ["O", 0.9596, 0.3041, 0.7785], ["Y", 0.7274, 0.8532, 0.746], ["O", 0.9732, 0.472, 0.702], ["O", 0.993, 0.5025, 0.6414], ["O", 0.6098, 0.9536, 0.6918], ["O", 0.8282, 0.1771, 0.961], ["O", 0.9951, 0.9801, 0.6449], ["N", 0.4879, 0.4811, 0.6491], ["O", 0.1933, 0.7235, 0.8846], ["Y", 0.7193, 0.1399, 0.7813], ["O", 0.4244, 0.0634, 0.8193], ["N", 0.5018, 0.4871, 0.9599], ["O", 0.4995, 0.2946, 0.9152], ["O", 0.6442, 0.2182, 0.6936], ["O", 0.9344, 0.833, 0.7524], ["Si", 0.9807, 0.8335, 0.6652], ["O", 0.6741, 0.6924, 0.7826], ["Y", 0.0356, 0.3207, 0.7327], ["Y", 0.9395, 0.3592, 0.8682], ["Y", 0.8307, 0.8122, 0.9381], ["O", 0.7397, 0.2084, 0.8976], ["O", 0.3668, 0.768, 0.824], ["N", 0.85, 0.6749, 0.6484], ["Si", 0.6548, 0.0967, 0.7141], ["O", 0.4994, 0.838, 0.7675], ["O", 0.4082, 0.5292, 0.8883], ["O", 0.9566, 0.0073, 0.8491], ["Y", 0.1091, 0.0232, 0.7281], ["Y", 0.5732, 0.7899, 0.8117], ["O", 0.4819, 0.568, 0.8303], ["O", 0.094, 0.8597, 0.694], ["Y", 0.953, 0.4856, 0.7964], ["Y", 0.008, 0.1827, 0.8118], ["O", 0.8412, 0.0015, 0.905], ["Y", 0.7956, 0.4152, 0.6696], ["Si", 0.3661, 0.8679, 0.9491], ["O", 0.6359, 0.8357, 0.6469], ["N", 0.4264, 0.9428, 0.9154], ["Y", 0.3044, 0.3057, 0.8652], ["Y", 0.3321, 0.5033, 0.9338], ["Y", 0.3619, 0.6844, 0.7327], ["Y", 0.276, 0.6098, 0.8567], ["Y", 0.9059, 0.8361, 0.8018], ["Y", 0.1078, 0.6385, 0.9269], ["Y", 0.3007, 0.0671, 0.9182], ["Y", 0.6518, 0.6469, 0.6791], ["Y", 0.0101, 0.7133, 0.8609], ["O", 0.319, 0.1601, 0.6445], ["Y", 0.624, 0.5921, 0.8673], ["N", 0.4789, 0.9829, 0.6444], ["Si", 0.8355, 0.9176, 0.8735], ["O", 0.7162, 0.5068, 0.704], ["O", 0.2445, 0.17, 0.8166], ["N", 0.8121, 0.1162, 0.7268], ["O", 0.5571, 0.6855, 0.7187], ["O", 0.9863, 0.4929, 0.9642], ["O", 0.9004, 0.5348, 0.8982], ["N", 0.2027, 0.8595, 0.9579], ["N", 0.3361, 0.6946, 0.9582], ["O", 0.1336, 0.3495, 0.8482], ["O", 0.2978, 0.0821, 0.8671], ["Si", 0.4885, 0.8517, 0.6631], ["O", 0.9969, 0.0058, 0.9614], ["O", 0.3524, 0.1874, 0.9638], ["O", 0.0908, 0.4213, 0.9117], ["O", 0.3621, 0.6907, 0.6424], ["O", 0.8328, 0.1865, 0.6444], ["O", 0.6734, 0.8481, 0.9613], ["O", 0.1441, 0.8439, 0.6434], ["O", 0.5091, 0.9952, 0.968], ["O", 0.2459, 0.4719, 0.7074], ["O", 0.6726, 0.831, 0.86], ["Y", 0.1677, 0.5556, 0.6718], ["O", 0.0725, 0.1737, 0.7006], ["Y", 0.9303, 0.6221, 0.7342], ["Y", 0.0259, 0.1993, 0.9309], ["N", 0.1325, 0.6455, 0.7605], ["O", 0.1613, 0.3582, 0.6446], ["O", 0.3421, 0.1757, 0.707], ["O", 0.2566, 0.0373, 0.7663], ["Y", 0.6155, 0.4834, 0.8012], ["Si", 0.5061, 0.3353, 0.9503], ["Si", 0.2787, 0.188, 0.7796], ["O", 0.1432, 0.2026, 0.7664], ["O", 0.8081, 0.6391, 0.8312], ["O", 0.8517, 0.7809, 0.8886], ["N", 0.127, 0.8717, 0.822], ["N", 0.8052, 0.9887, 0.793], ["Y", 0.8627, 0.0552, 0.6776], ["O", 0.2032, 0.2106, 0.9076], ["Y", 0.804, 0.372, 0.9332], ["O", 0.849, 0.6597, 0.9632], ["Y", 0.6517, 0.0161, 0.9275], ["Y", 0.286, 0.8458, 0.7879], ["Y", 0.2947, 0.3163, 0.6772], ["N", 0.7628, 0.4475, 0.7669], ["N", 0.6421, 0.3228, 0.9654], ["O", 0.3493, 0.7864, 0.6894], ["O", 0.8627, 0.8547, 0.6908]]}, "structure_after_r2scan": {"lattice_angstrom": [[9.228, 5.328, 0.0], [-9.228, 5.328, 0.0], [0.0, 0.0, 45.082]], "sites_fractional": [["Si", 0.001, 0.5, 0.6064], ["Si", 0.1626, 0.8344, 0.6073], ["Si", 0.9996, 0.9965, 0.6081], ["Si", 0.1656, 0.3376, 0.6088], ["Si", 0.3393, 0.6695, 0.6061], ["Si", 0.329, 0.1626, 0.6087], ["Si", 0.4972, 0.4963, 0.6122], ["Si", 0.6604, 0.8313, 0.6092], ["Si", 0.4931, 0.9949, 0.6082], ["Si", 0.6617, 0.3317, 0.5994], ["Si", 0.8346, 0.6686, 0.6104], ["Si", 0.834, 0.1719, 0.6095], ["C", 0.1681, 0.6685, 0.5941], ["C", 0.3305, 0.9996, 0.5935], ["C", 0.1642, 0.1674, 0.5952], ["C", 0.334, 0.4996, 0.5942], ["C", 0.5017, 0.8352, 0.5925], ["C", 0.4947, 0.3312, 0.5941], ["C", 0.6652, 0.6656, 0.5963], ["C", 0.8314, 0.0003, 0.5964], ["C", 0.664, 0.1646, 0.5944], ["C", 0.8314, 0.5004, 0.5942], ["C", 0.9968, 0.8317, 0.5931], ["C", 0.9988, 0.3332, 0.5934], ["Si", 0.1676, 0.6672, 0.5521], ["Si", 0.3323, 0.9995, 0.5521], ["Si", 0.1659, 0.1665, 0.5528], ["Si", 0.3339, 0.5, 0.5526], ["Si", 0.5003, 0.8333, 0.5516], ["Si", 0.4981, 0.333, 0.5516], ["Si", 0.6661, 0.6669, 0.5535], ["Si", 0.8331, 0.9998, 0.5531], ["Si", 0.6661, 0.1656, 0.5515], ["Si", 0.8332, 0.5007, 0.5513], ["Si", 0.9989, 0.8333, 0.552], ["Si", 0.0004, 0.3329, 0.5521], ["C", 0.1667, 0.5, 0.5382], ["C", 0.3333, 0.8333, 0.5382], ["C", 0.1667, 1.0, 0.5382], ["C", 0.3333, 0.3333, 0.5382], ["C", 0.5, 0.6667, 0.5382], ["C", 0.5, 0.1667, 0.5382], ["C", 0.6667, 0.5, 0.5382], ["C", 0.8333, 0.8333, 0.5382], ["C", 0.6667, 1.0, 0.5382], ["C", 0.8333, 0.3333, 0.5382], ["C", 0.0, 0.6667, 0.5382], ["C", 0.0, 0.1667, 0.5382], ["Si", 0.1667, 0.5, 0.4962], ["Si", 0.3333, 0.8333, 0.4962], ["Si", 0.1667, 1.0, 0.4962], ["Si", 0.3333, 0.3333, 0.4962], ["Si", 0.5, 0.6667, 0.4962], ["Si", 0.5, 0.1667, 0.4962], ["Si", 0.6667, 0.5, 0.4962], ["Si", 0.8333, 0.8333, 0.4962], ["Si", 0.6667, 1.0, 0.4962], ["Si", 0.8333, 0.3333, 0.4962], ["Si", 0.0, 0.6667, 0.4962], ["Si", 0.0, 0.1667, 0.4962], ["C", 0.1667, 0.6667, 0.4822], ["C", 0.3333, 0.0, 0.4822], ["C", 0.1667, 0.1667, 0.4822], ["C", 0.3333, 0.5, 0.4822], ["C", 0.5, 0.8333, 0.4822], ["C", 0.5, 0.3333, 0.4822], ["C", 0.6667, 0.6667, 0.4822], ["C", 0.8333, 0.0, 0.4822], ["C", 0.6667, 0.1667, 0.4822], ["C", 0.8333, 0.5, 0.4822], ["C", 0.0, 0.8333, 0.4822], ["C", 0.0, 0.3333, 0.4822], ["Si", 0.1667, 0.6667, 0.4403], ["Si", 0.3333, 0.0, 0.4403], ["Si", 0.1667, 0.1667, 0.4403], ["Si", 0.3333, 0.5, 0.4403], ["Si", 0.5, 0.8333, 0.4403], ["Si", 0.5, 0.3333, 0.4403], ["Si", 0.6667, 0.6667, 0.4403], ["Si", 0.8333, 0.0, 0.4403], ["Si", 0.6667, 0.1667, 0.4403], ["Si", 0.8333, 0.5, 0.4403], ["Si", 0.0, 0.8333, 0.4403], ["Si", 0.0, 0.3333, 0.4403], ["C", 1.0, 0.5, 0.4265], ["C", 0.1667, 0.8333, 0.4265], ["C", 0.0, 0.0, 0.4265], ["C", 0.1667, 0.3333, 0.4265], ["C", 0.3333, 0.6667, 0.4265], ["C", 0.3333, 0.1667, 0.4265], ["C", 0.5, 0.5, 0.4265], ["C", 0.6667, 0.8333, 0.4265], ["C", 0.5, 1.0, 0.4265], ["C", 0.6667, 0.3333, 0.4265], ["C", 0.8333, 0.6667, 0.4265], ["C", 0.8333, 0.1667, 0.4265], ["Si", 1.0, 0.5, 0.3845], ["Si", 0.1667, 0.8333, 0.3845], ["Si", 0.0, 0.0, 0.3845], ["Si", 0.1667, 0.3333, 0.3845], ["Si", 0.3333, 0.6667, 0.3845], ["Si", 0.3333, 0.1667, 0.3845], ["Si", 0.5, 0.5, 0.3845], ["Si", 0.6667, 0.8333, 0.3845], ["Si", 0.5, 1.0, 0.3845], ["Si", 0.6667, 0.3333, 0.3845], ["Si", 0.8333, 0.6667, 0.3845], ["Si", 0.8333, 0.1667, 0.3845], ["C", 0.1667, 0.6667, 0.3705], ["C", 0.3333, 0.0, 0.3705], ["C", 0.1667, 0.1667, 0.3705], ["C", 0.3333, 0.5, 0.3705], ["C", 0.5, 0.8333, 0.3705], ["C", 0.5, 0.3333, 0.3705], ["C", 0.6667, 0.6667, 0.3705], ["C", 0.8333, 0.0, 0.3705], ["C", 0.6667, 0.1667, 0.3705], ["C", 0.8333, 0.5, 0.3705], ["C", 0.0, 0.8333, 0.3705], ["C", 0.0, 0.3333, 0.3705], ["H", 0.1667, 0.6667, 0.3467], ["H", 0.3333, 0.0, 0.3467], ["H", 0.1667, 0.1667, 0.3467], ["H", 0.3333, 0.5, 0.3467], ["H", 0.5, 0.8333, 0.3467], ["H", 0.5, 0.3333, 0.3467], ["H", 0.6667, 0.6667, 0.3467], ["H", 0.8333, 0.0, 0.3467], ["H", 0.6667, 0.1667, 0.3467], ["H", 0.8333, 0.5, 0.3467], ["H", 0.0, 0.8333, 0.3467], ["H", 0.0, 0.3333, 0.3467], ["Si", 0.9983, 0.4976, 0.0005], ["Si", 0.1713, 0.8367, 0.9968], ["Si", 0.0014, 0.0002, 0.9992], ["Si", 0.1689, 0.3336, 0.0007], ["Si", 0.3328, 0.6687, 0.998], ["Si", 0.3366, 0.1681, 0.0012], ["Si", 0.5024, 0.4994, 0.9986], ["Si", 0.6677, 0.8337, 0.9988], ["Si", 0.5047, 0.001, 0.0038], ["Si", 0.6643, 0.3319, 0.0021], ["Si", 0.8373, 0.6617, 0.0], ["Si", 0.8335, 0.1677, 0.9988], ["C", 0.1665, 0.6678, 0.0127], ["C", 0.3349, 0.0006, 0.0141], ["C", 0.1676, 0.1654, 0.0136], ["C", 0.3358, 0.503, 0.0127], ["C", 0.5011, 0.8305, 0.0143], ["C", 0.499, 0.3343, 0.0155], ["C", 0.6697, 0.6673, 0.0125], ["C", 0.8343, 0.0009, 0.0127], ["C", 0.6706, 0.1676, 0.015], ["C", 0.8337, 0.4976, 0.0151], ["C", 0.0035, 0.8343, 0.0125], ["C", 0.0007, 0.3317, 0.0137], ["Si", 0.1667, 0.6672, 0.0551], ["Si", 0.3326, 0.9997, 0.0559], ["Si", 0.1666, 0.1661, 0.0557], ["Si", 0.3341, 0.5012, 0.0552], ["Si", 0.5, 0.8316, 0.0559], ["Si", 0.4996, 0.3338, 0.0564], ["Si", 0.6669, 0.6666, 0.0551], ["Si", 0.8333, 0.0002, 0.0552], ["Si", 0.6681, 0.1671, 0.0564], ["Si", 0.8334, 0.4998, 0.0562], ["Si", 0.0012, 0.8335, 0.0551], ["Si", 0.9996, 0.3326, 0.0557], ["C", 0.1667, 0.5, 0.0697], ["C", 0.3333, 0.8333, 0.0697], ["C", 0.1667, 1.0, 0.0697], ["C", 0.3333, 0.3333, 0.0697], ["C", 0.5, 0.6667, 0.0697], ["C", 0.5, 0.1667, 0.0697], ["C", 0.6667, 0.5, 0.0697], ["C", 0.8333, 0.8333, 0.0697], ["C", 0.6667, 1.0, 0.0697], ["C", 0.8333, 0.3333, 0.0697], ["C", 0.0, 0.6667, 0.0697], ["C", 0.0, 0.1667, 0.0697], ["Si", 0.1667, 0.5, 0.1117], ["Si", 0.3333, 0.8333, 0.1117], ["Si", 0.1667, 1.0, 0.1117], ["Si", 0.3333, 0.3333, 0.1117], ["Si", 0.5, 0.6667, 0.1117], ["Si", 0.5, 0.1667, 0.1117], ["Si", 0.6667, 0.5, 0.1117], ["Si", 0.8333, 0.8333, 0.1117], ["Si", 0.6667, 1.0, 0.1117], ["Si", 0.8333, 0.3333, 0.1117], ["Si", 0.0, 0.6667, 0.1117], ["Si", 0.0, 0.1667, 0.1117], ["C", 0.1667, 0.6667, 0.1257], ["C", 0.3333, 0.0, 0.1257], ["C", 0.1667, 0.1667, 0.1257], ["C", 0.3333, 0.5, 0.1257], ["C", 0.5, 0.8333, 0.1257], ["C", 0.5, 0.3333, 0.1257], ["C", 0.6667, 0.6667, 0.1257], ["C", 0.8333, 0.0, 0.1257], ["C", 0.6667, 0.1667, 0.1257], ["C", 0.8333, 0.5, 0.1257], ["C", 0.0, 0.8333, 0.1257], ["C", 0.0, 0.3333, 0.1257], ["Si", 0.1667, 0.6667, 0.1676], ["Si", 0.3333, 0.0, 0.1676], ["Si", 0.1667, 0.1667, 0.1676], ["Si", 0.3333, 0.5, 0.1676], ["Si", 0.5, 0.8333, 0.1676], ["Si", 0.5, 0.3333, 0.1676], ["Si", 0.6667, 0.6667, 0.1676], ["Si", 0.8333, 0.0, 0.1676], ["Si", 0.6667, 0.1667, 0.1676], ["Si", 0.8333, 0.5, 0.1676], ["Si", 0.0, 0.8333, 0.1676], ["Si", 0.0, 0.3333, 0.1676], ["C", 1.0, 0.5, 0.1814], ["C", 0.1667, 0.8333, 0.1814], ["C", 0.0, 0.0, 0.1814], ["C", 0.1667, 0.3333, 0.1814], ["C", 0.3333, 0.6667, 0.1814], ["C", 0.3333, 0.1667, 0.1814], ["C", 0.5, 0.5, 0.1814], ["C", 0.6667, 0.8333, 0.1814], ["C", 0.5, 1.0, 0.1814], ["C", 0.6667, 0.3333, 0.1814], ["C", 0.8333, 0.6667, 0.1814], ["C", 0.8333, 0.1667, 0.1814], ["Si", 1.0, 0.5, 0.2234], ["Si", 0.1667, 0.8333, 0.2234], ["Si", 0.0, 0.0, 0.2234], ["Si", 0.1667, 0.3333, 0.2234], ["Si", 0.3333, 0.6667, 0.2234], ["Si", 0.3333, 0.1667, 0.2234], ["Si", 0.5, 0.5, 0.2234], ["Si", 0.6667, 0.8333, 0.2234], ["Si", 0.5, 1.0, 0.2234], ["Si", 0.6667, 0.3333, 0.2234], ["Si", 0.8333, 0.6667, 0.2234], ["Si", 0.8333, 0.1667, 0.2234], ["C", 0.1667, 0.6667, 0.2374], ["C", 0.3333, 0.0, 0.2374], ["C", 0.1667, 0.1667, 0.2374], ["C", 0.3333, 0.5, 0.2374], ["C", 0.5, 0.8333, 0.2374], ["C", 0.5, 0.3333, 0.2374], ["C", 0.6667, 0.6667, 0.2374], ["C", 0.8333, 0.0, 0.2374], ["C", 0.6667, 0.1667, 0.2374], ["C", 0.8333, 0.5, 0.2374], ["C", 0.0, 0.8333, 0.2374], ["C", 0.0, 0.3333, 0.2374], ["H", 0.1667, 0.6667, 0.2611], ["H", 0.3333, 0.0, 0.2611], ["H", 0.1667, 0.1667, 0.2611], ["H", 0.3333, 0.5, 0.2611], ["H", 0.5, 0.8333, 0.2611], ["H", 0.5, 0.3333, 0.2611], ["H", 0.6667, 0.6667, 0.2611], ["H", 0.8333, 0.0, 0.2611], ["H", 0.6667, 0.1667, 0.2611], ["H", 0.8333, 0.5, 0.2611], ["H", 0.0, 0.8333, 0.2611], ["H", 0.0, 0.3333, 0.2611], ["O", 0.5595, 0.0837, 0.7436], ["N", 0.7831, 0.2279, 0.8299], ["Si", 0.2678, 0.0114, 0.8327], ["Y", 0.3293, 0.9965, 0.6759], ["O", 0.44, 0.3058, 0.7731], ["Y", 0.5832, 0.1657, 0.8572], ["O", 0.171, 0.3313, 0.9647], ["Y", 0.5754, 0.3017, 0.734], ["O", 0.0472, 0.5311, 0.8403], ["O", 0.551, 0.3494, 0.8509], ["O", 0.9631, 0.285, 0.7788], ["Y", 0.7314, 0.8348, 0.7469], ["O", 0.9752, 0.4524, 0.7023], ["O", 0.9976, 0.5008, 0.6421], ["O", 0.6093, 0.939, 0.6924], ["O", 0.8273, 0.1698, 0.9613], ["O", 0.9977, 0.9771, 0.6451], ["N", 0.4912, 0.4747, 0.6491], ["O", 0.1964, 0.7017, 0.8849], ["Y", 0.7224, 0.1173, 0.7821], ["O", 0.4257, 0.0428, 0.8198], ["N", 0.4993, 0.4813, 0.9603], ["O", 0.4946, 0.2898, 0.9152], ["O", 0.6462, 0.2021, 0.6949], ["O", 0.9382, 0.8163, 0.7526], ["Si", 0.9848, 0.8291, 0.665], ["O", 0.6775, 0.6723, 0.7832], ["Y", 0.0387, 0.3059, 0.7332], ["Y", 0.9389, 0.3405, 0.8684], ["Y", 0.8358, 0.8074, 0.9385], ["O", 0.7378, 0.1933, 0.8979], ["O", 0.3677, 0.7436, 0.8231], ["N", 0.8541, 0.672, 0.6481], ["Si", 0.6556, 0.0799, 0.7155], ["O", 0.5073, 0.8222, 0.7677], ["O", 0.4084, 0.5128, 0.8887], ["O", 0.9612, 0.9895, 0.8492], ["Y", 0.1102, 0.0105, 0.7286], ["Y", 0.576, 0.7674, 0.8123], ["O", 0.4851, 0.5459, 0.8313], ["O", 0.0969, 0.8523, 0.6939], ["Y", 0.9591, 0.4684, 0.796], ["Y", 0.0099, 0.1635, 0.8125], ["O", 0.8416, 0.9887, 0.9045], ["Y", 0.8037, 0.3961, 0.6712], ["Si", 0.3645, 0.8589, 0.9488], ["O", 0.6378, 0.8299, 0.6469], ["N", 0.4264, 0.932, 0.9152], ["Y", 0.3081, 0.2896, 0.8656], ["Y", 0.3313, 0.497, 0.9339], ["Y", 0.3691, 0.6721, 0.7327], ["Y", 0.2759, 0.5885, 0.8565], ["Y", 0.9092, 0.8171, 0.8022], ["Y", 0.1048, 0.627, 0.9272], ["Y", 0.2995, 0.0575, 0.9189], ["Y", 0.658, 0.6343, 0.6792], ["Y", 0.0141, 0.6962, 0.8612], ["O", 0.3242, 0.1553, 0.6447], ["Y", 0.629, 0.572, 0.8686], ["N", 0.4819, 0.9768, 0.6449], ["Si", 0.8405, 0.9015, 0.8737], ["O", 0.7219, 0.4922, 0.7038], ["O", 0.2474, 0.1508, 0.8168], ["N", 0.8136, 0.0994, 0.7274], ["O", 0.5614, 0.6688, 0.7188], ["O", 0.9842, 0.4855, 0.9646], ["O", 0.9001, 0.5211, 0.8986], ["N", 0.2023, 0.853, 0.9578], ["N", 0.3352, 0.6873, 0.9587], ["O", 0.1346, 0.3305, 0.849], ["O", 0.2998, 0.065, 0.8674], ["Si", 0.4903, 0.8437, 0.6633], ["O", 0.9979, 0.0003, 0.9622], ["O", 0.3526, 0.1825, 0.964], ["O", 0.0854, 0.4059, 0.9125], ["O", 0.364, 0.6846, 0.6424], ["O", 0.832, 0.1866, 0.6453], ["O", 0.6756, 0.8413, 0.9616], ["O", 0.1462, 0.8428, 0.6433], ["O", 0.5067, 0.9884, 0.9677], ["O", 0.2496, 0.4601, 0.7078], ["O", 0.6775, 0.8099, 0.8603], ["Y", 0.1729, 0.5447, 0.6722], ["O", 0.0746, 0.1618, 0.7005], ["Y", 0.9334, 0.6081, 0.7348], ["Y", 0.0255, 0.1882, 0.9313], ["N", 0.1353, 0.6284, 0.7604], ["O", 0.1644, 0.3524, 0.645], ["O", 0.3452, 0.1665, 0.7075], ["O", 0.2589, 0.0198, 0.7661], ["Y", 0.6199, 0.4642, 0.8027], ["Si", 0.5055, 0.331, 0.9503], ["Si", 0.2823, 0.17, 0.7799], ["O", 0.149, 0.188, 0.7666], ["O", 0.8095, 0.6222, 0.8327], ["O", 0.8623, 0.7705, 0.8896], ["N", 0.1303, 0.8519, 0.8223], ["N", 0.8093, 0.968, 0.7934], ["Y", 0.8619, 0.0446, 0.678], ["O", 0.1956, 0.1894, 0.9071], ["Y", 0.804, 0.357, 0.9336], ["O", 0.8499, 0.6559, 0.964], ["Y", 0.6507, 0.0021, 0.9276], ["Y", 0.2917, 0.8299, 0.7881], ["Y", 0.2974, 0.3067, 0.6777], ["N", 0.7693, 0.4353, 0.767], ["N", 0.6432, 0.321, 0.9651], ["O", 0.3508, 0.7754, 0.6897], ["O", 0.8663, 0.8471, 0.6909]]}, "definitions": "The barrier for holes is the channel's valence edge less the insulator's, and that for electrons is the insulator's conduction edge less the channel's. By our own rule, the glass's valence edge passes over one filled level for every 20 anions, which in oxides usually puts it 0.2 to 0.7 eV under the highest, and with nitrogen can put it further. Its conduction edge passes over up to as many empty levels that are spread over fewer than ten atoms.", "run_times": ["r²SCAN and HSE06 on the channel's crystal (8 atoms): 8 s on 16 vCPUs (Intel Xeon).", "melt, quench and vibrations of the glass with PET-MAD, 6 runs (103 atoms): 1,807 to 1,967 s each on 4 vCPUs (AMD EPYC).", "r²SCAN relaxation of the glass in the DFT code, 6 runs (103 atoms): 127 to 944 s each on 16 vCPUs (AMD EPYC).", "levels of the glass in the DFT code, once with HSE06 and twice with dielectric-dependent PBE0, 6 runs (103 atoms): 191 to 535 s each on 16 vCPUs (AMD EPYC, Intel Xeon).", "melt and quench of the insulator on the channel with PET-MAD, 10 runs (277 atoms): 583 to 3,719 s each on 16 vCPUs (AMD EPYC, Intel Xeon).", "r²SCAN relaxation of the stack in the DFT code, 10 runs (373 atoms): 190 to 739 s each on 16 vCPUs (AMD EPYC, Intel Xeon)."]}